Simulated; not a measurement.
{"formula": "Sr3Pd4Sn4", "space_group": "C2/m", "property": "orbital make-up of the electronic states", "method": {"name": "r²SCAN, with Löwdin's projections of the states", "program": "our DFT code", "known_error": "In our tests on 61 crystals, our DFT code and VASP agreed within 0.05 eV on a centre and 1 point on a share nine times in ten, but another choice of orbitals often changes a share by 10 to 60% of itself, and typically moves a centre by 0.1 eV, or by 0.3 for an early metal's d and 0.7 for a metal's p."}, "notes": ["Our DFT code projects the states on free atoms' orbitals, made orthogonal by Löwdin's method, and our own script averages over energy, so counts and shares are approximate.", "A shell's centre is the mean energy of the middle 80% of its filled states, over all its element's atoms, and its marks are the means around their 10% and 90% points. Its count includes its share of the bonds, so a formally empty shell has one too.", "Energies are from the Fermi level, and states are counted down to −12 eV, or −17 for Sn 5s and Sn 5p. A shell may have gaps between its marks, so its centre is a mean and needn't be a level. Weight in a distant band can pull a mark far out, and the centre too.", "Densities of states are of both spins, and are converged to about 5%, except beside narrow peaks and in dips. Those at the Fermi level are averaged over about 0.1 eV, so beside a steep edge they take in its tail.", "The rest of the states lies in shells that aren't named, such as most elements' outer s, or in no orbital, as between the atoms. Most metals' empty p shells aren't projected on, so their neighbours' counts and shares take in part of that weight.", "The empty d shell of Sr is projected on for the shares, and not for the counts.", "The d shell of Sr is wide enough to take in part of the neighbours' states, so its weight at the Fermi level can be too high.", "These states are calculated without spin–orbit coupling, which would split Sn 5p."], "structure": {"cell": {"a": 26.653, "b": 4.665, "c": 4.643, "beta": 98.9}, "sites": [["Sr", "2a", 0, 0, 0], ["Sr", "4i", 0.1492, 0, 0.6408], ["Pd", "4i", 0.2482, 0, 0.2819], ["Pd", "4i", 0.3987, 0, 0.9101], ["Sn", "4i", 0.2985, 0, 0.8238], ["Sn", "4i", 0.4468, 0, 0.4533]], "relaxed_in": "r²SCAN", "starting_structure": "a calculated one from the Alexandria database"}, "values": {"filled_shells": {"Pd 4d": {"electrons_per_atom": 9.5, "centre_eV": -3.01, "lower_mark_eV": -4.2, "upper_mark_eV": -1.9}, "Sn 5s": {"electrons_per_atom": 1.5, "centre_eV": -7.44, "lower_mark_eV": -8.7, "upper_mark_eV": -2.6}, "Sn 5p": {"electrons_per_atom": 3.1, "centre_eV": -2.33, "lower_mark_eV": -4.6, "upper_mark_eV": -0.3}}, "states_at_the_fermi_level_per_eV_per_atom": 0.46, "mean_states_per_eV_per_atom_in_ranges_from_the_fermi_level": {"−1.5 to 0 eV": 0.54, "−0.3 to 0 eV": 0.54, "0 to 0.3 eV": 0.46, "0 to 1.5 eV": 0.43}, "shares_at_the_fermi_level_percent": {"Sn 5p": 50, "Sr 4d": 22, "Pd 4d": 19, "Sn 5s": 3, "the rest": 7}, "states_at_the_fermi_level_per_eV_per_atom_of_its_element": {"Sr 4d": 0.36, "Pd 4d": 0.24, "Sn 5s": 0.032, "Sn 5p": 0.62}}, "ground_state": {"method": "r²SCAN", "program": "our DFT code", "energy_above_hull_meV_per_atom": 26, "magnetic_order": "none"}, "notes_on_the_results": {"notes": ["Within 1.5 eV of the Fermi level the density of states, per eV and atom and averaged over about 0.1 eV, is highest (0.61) at −0.35 eV. Within 1.5 eV of the Fermi level it is lowest (0.35) at the upper end of that range."]}, "run_times": {"this_property": ["Our DFT code, r²SCAN single point with density of states, 2 runs (11 atoms, 8×8×8 k-mesh, 14×14×14 k-mesh for the density of states): 1.7 to 5.2 min each on 16 vCPUs.", "Of these, the runs added for the analysis of the shells (methods run: r²SCAN) used 83 vCPU-minutes.", "Of these, the runs added for the analysis of the Fermi level (methods run: r²SCAN) used 27 vCPU-minutes.", "A calculation may also rest on runs that weren't added for it."]}}